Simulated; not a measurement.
{"formula": "As2S3", "space_group": "P2_1/c", "property": "vacancy", "of": {"defect": "S vacancy", "site": ["S", "4e", 0.3868, 0.6222, 0.9006], "charge": 0}, "method": {"name": "r²SCAN+rVV10 supercell, relaxed in a fixed cell", "program": "dft", "known_error": "In 25 pure metals the vacancy's energy was 0.3 eV from the measured one on average and up to 1.1 eV off, and five vacancies other than O's in compounds with a gap were 0.2 to 1.1 eV too low; no alloy or metallic compound was checked, and of magnetic compounds only two oxides, whose O vacancies were 0.3 and 0.9 eV too high."}, "notes": ["It is in a supercell of 60 atoms that repeats every 10.5 Å.", "In the compound the chemical potential of S is at most its element's, and wherever it is lower, the vacancy costs less by as much.", "Only the neutral defect was calculated, though in a crystal with a gap a charged one may cost less.", "An element's sites are numbered in the order in which the structure lists them.", "The remaining notes are on the crystal's structure and ground state.", "The gap in r²SCAN+rVV10 is typically 20 to 30% too narrow, by our tests."], "structure": {"cell": {"a": 4.28, "b": 9.634, "c": 12.196, "beta": 110.06}, "sites": [["As", "4e", 0.0988, 0.3074, 0.2342], ["As", "4e", 0.3759, 0.179, 0.0129], ["S", "4e", 0.0572, 0.706, 0.1224], ["S", "4e", 0.1669, 0.1027, 0.1516], ["S", "4e", 0.3868, 0.6222, 0.9006]], "relaxed_in": "r²SCAN+rVV10", "starting_structure": "a measured one from the Crystallography Open Database"}, "values": {"formation_energy_with_its_atom_put_in_its_element_eV": 0.94, "the_same_with_no_atom_moved_eV": 1.72, "element_as": "orthorhombic S₈ (space group Fddd)", "change_of_net_moment_muB": 0.0}, "ground_state": {"method": "r²SCAN+rVV10", "program": "dft", "energy_above_hull_meV_per_atom": 0, "magnetic_order": "none"}, "notes_on_the_results": {"notes": ["Of the sites that DFT relaxed, the cheapest is S3.", "Relaxing moves the nearest atoms: 2 As by between 0.67 Å inwards and 0.05 Å outwards. The only distance that shortens by 0.4 Å or more, to under 3.6 Å, is As–As, from 3.56 to 2.65 Å.", "The crystal's gap in r²SCAN+rVV10 is 2.08 eV, and the vacancy leaves no level deep in it, and no free electrons or holes. Its empty levels lie down to about 0.1 eV under the conduction band, and its filled levels lie in the valence band or near it, so any electrons that it frees have gone there.", "A learned potential (PET-OMat) gave DFT its first guesses, and found no other low minimum by pushing the atoms around this vacancy. From the undistorted crystal, DFT reached the same energy. Also relaxed: S2, 0.33 eV higher (its largest move is As's 0.82 Å and its tightest new contact is As–As at 2.69 Å); S1, 0.90 eV higher (its largest move is S's 0.22 Å and its highest filled level lies about 0.4 eV above the valence band)."]}, "run_times": {"this_property": ["The learned potential PET-OMat, relaxations of a supercell with a vacancy (59 atoms, 3 defect positions): 33 s on 16 vCPUs (Intel Xeon).", "r²SCAN+rVV10 relaxation in a fixed cell, 6 runs (6 k-points): from 2.8 min (60 atoms, 4 steps) to 11 min (59 atoms, 12 steps) on 16 vCPUs (AMD EPYC), summing to 43 min.", "r²SCAN+rVV10 single point, 15 runs: from 14 s (20 atoms, 54 k-points) to 3.4 min (59 atoms, 6 k-points, spin-polarised) on 16 vCPUs, summing to 23 min.", "r²SCAN+rVV10 single point (20 atoms, 18 k-points): 13 s on 4 vCPUs (AMD EPYC).", "Together these used 18 vCPU-hours.", "Its runs, timed or not, include those on the perfect crystal, but not any shared ones behind its element's energy."]}}